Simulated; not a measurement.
{"formula": "CdMoTeO6", "space_group": "P-42_1m", "property": "relaxed structure and ground state", "method": {"name": "RPBE", "program": "dft", "in_general": "The crystal is relaxed with density functional theory in a plane-wave PAW code, using RPBE, a GGA functional, with spin. DFT starts from a learned potential's guess (PET-MAD or PET-OMat) where that lies near the starting structure, and from the starting structure too where the guess goes far. A few collinear magnetic orders are tried wherever a moment survives, and the relaxation keeps the starting symmetry unless such an order lowers it. All this is at 0 K, for perfectly ordered crystals, without zero-point energy, spin–orbit coupling, a Hubbard U or long-range dispersion forces."}, "caution": "Some of these results are doubtful; see the notes after them.", "values": {"volume_Å3_per_atom": 17.34, "density_g_per_cm3": 4.6, "formation_energy_eV_per_atom": -1.392, "band_gap_eV": 3.41, "least_direct_gap_eV": 3.44, "magnetic_order": "none"}, "structure": {"cell": {"a": 5.4, "c": 10.704}, "sites": [["Cd", "2a", 0, 0, 0], ["Mo", "2c", 0, 0.5, 0.2844], ["Te", "2c", 0, 0.5, 0.7764], ["O", "4e", 0.1806, 0.6806, 0.3806], ["O", "4e", 0.2845, 0.7845, 0.8031], ["O", "4e", 0.3118, 0.8118, 0.1055]], "relaxed_in": "RPBE", "starting_structure": "a measured one from the Crystallography Open Database", "before_relaxation": {"space_group": "P-42_1m", "cell": {"a": 5.286, "c": 9.066}, "sites": [["Cd", "2a", 0, 0, 0], ["Mo", "2c", 0, 0.5, 0.314], ["Te", "2c", 0, 0.5, 0.7424], ["O", "4e", 0.1803, 0.6803, 0.4299], ["O", "4e", 0.2821, 0.7821, 0.7872], ["O", "4e", 0.309, 0.809, 0.1231]]}}, "measured": ["Measured at an unlisted temperature: a = 5.286 Å and c = 9.066 Å (Zhao et al., Journal of Materials Chemistry C, 2013; COD 7233205). The relaxed volume is 23.2% larger. In the measured cell, the relaxed fractional coordinates put the farthest atom 0.45 Å from its measured place. One Cd atom's 8 nearest O in the measured crystal lie at a mean of 2.46 Å, and in the relaxed one the same atoms lie at a mean of 2.56 Å. Either the calculation or the measurement may be at fault, since published coordinates are often much less sure than the cell."], "notes_on_the_results": {"notes": ["Relaxed CdMoTeO₆: space group P-42_1m, 18 atoms in the primitive cell, 17.34 Å³ per atom, 4.60 g/cm³", "Neighbours: Cd has 8 O (4 at 2.27 and 4 at 2.86 Å). Mo has 4 O (2 at 1.72 and 2 at 1.89 Å) [MoO₄ tetrahedron, uneven bonds, angles 107 to 121°]. Te has 4 O (2 at 1.91 and 2 at 2.19 Å, the nearest two 97° apart). O1 has 1 Mo at 1.72 Å. O2 has 1 Mo at 1.89 Å, 1 Te at 2.19 Å (Mo–O–Te 143°) and 2 Cd at 2.86 Å. O3 has 1 Te at 1.91 Å and 2 Cd at 2.27 Å. The shortest Cd–Cd distance is 3.82 Å.", "The strongest bonds, judged by their lengths, form layers, and the shortest contact between those is O–O at 3.79 Å.", "DFT ends in this structure from a learned potential's guess, which lay near the starting structure.", "Formation energy: −1.392 eV per atom, from hcp Cd (space group P6_3/mmc), bcc Mo (space group Im-3m), trigonal Te (space group P3_121) and O₂ molecules.", "Magnetism: no moments survive from a start with parallel spins.", "Band gap (RPBE): 3.41 eV, indirect, from a point near k = (0.37, 0.12, 0.5) to Z. The least direct gap is 3.44 eV, at R. Here k is in the reciprocal axes of the conventional cell."], "on_the_method": {"caveats": ["Its layers, chains or molecules are all but unbound in this functional, so its volume probably depends on where the relaxation stopped."]}}, "run_times": {"this_calculation": ["RPBE single point (18 atoms, 36 k-points, spin-polarised): 16 s on 4 vCPUs (AMD EPYC).", "RPBE relaxation, 2 runs (18 atoms, 36 k-points): 10 s (2 steps) and 27 s (12 steps) on 4 vCPUs (AMD EPYC).", "RPBE relaxation (18 atoms, 128 k-points, 2 steps): 7 s on 16 vCPUs (AMD EPYC).", "RPBE single point with band energies, 2 runs (18 atoms, 36 k-points): 22 s (bands at 38 k-points) and 23 s (bands at 43 k-points) on 4 vCPUs (AMD EPYC).", "Together these used 8.4 vCPU-minutes."]}}